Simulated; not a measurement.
{"formula": "Hg2TlF", "space_group": "Pmmn", "property": "band gap", "method": {"name": "HSE06, without phonons or spin–orbit coupling, but for the values that name the coupling", "program": "dft", "known_error": "In our tests on 27 semiconductors to which it gave under 1 eV, HSE06 missed the measured gap by 0.2 eV on average."}, "notes": ["HSE06's band edges were sought on its k-mesh, at points where the ground state's bands lie at or near their edges, and where its own levels pointed to a narrower gap. So a place that symmetry doesn't fix is usually taken from those bands, and is only rough.", "The change that spin–orbit coupling makes to the gap is from HSE06 made self-consistent with it.", "In our tests on five halides of Tl or Pb, HSE06's gap with the coupling was 0.4 to 1.0 eV narrower than the measured one.", "Coordinates of k are in the reciprocal axes of the conventional cell."], "caution": "The crystal's structure or ground state is in some doubt; see the notes after the results.", "structure": {"origin_choice": 2, "cell": {"a": 3.518, "b": 3.647, "c": 15.439}, "sites": [["Hg", "2a", 0.25, 0.25, 0.0684], ["Hg", "2a", 0.25, 0.25, 0.798], ["Tl", "2b", 0.25, 0.75, 0.6049], ["F", "2b", 0.25, 0.75, 0.4457]], "relaxed_in": "r²SCAN+rVV10", "starting_structure": "a calculated one from the Alexandria database"}, "values": {"band_gap_eV": 0.21, "gap_type": "indirect", "valence_top_at": "near k = (0.21, 0.13, 0)", "conduction_bottom_at": "near k = (0.43, 0, 0.5)", "least_direct_gap_eV": 1.06, "least_direct_gap_at": "near k = (0.42, 0.01, 0.5)", "band_gap_with_spin_orbit_eV": 0.12, "least_direct_gap_with_spin_orbit_eV": 0.96}, "ground_state": {"method": "r²SCAN+rVV10", "program": "dft", "energy_above_hull_meV_per_atom": 54, "band_gap_eV": 0.26, "band_gap_with_spin_orbit_eV": 0.18, "magnetic_order": "none"}, "notes_on_the_results": {"notes": ["The remaining notes are on the crystal's structure and ground state.", "The crystal's strongest bonds, judged by their lengths, formed layers before its relaxation, and now form a three-dimensional network."]}, "run_times": {"this_property": ["HSE06 single point with band energies, 2 runs (8 atoms): 13 s (30 k-points, bands at 3 k-points) and 52 s (96 k-points, bands at 5 k-points) on 16 vCPUs (Intel Xeon).", "HSE06+SOC single point with band energies (8 atoms, 30 k-points, bands at 3 k-points): 3.9 min on 16 vCPUs (Intel Xeon).", "Together these used 80 vCPU-minutes."]}}